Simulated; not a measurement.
{"formula": "IrZn6", "space_group": "Cmmm", "property": "optical response and colour of a metal", "method": {"name": "r²SCAN", "program": "dft", "known_error": "In our tests on 21 metals, its reflectance near 633 nm missed the measured one by 4 percentage points in the median, but by 19 to 28 in copper, TiN and AuAl₂, and in an earlier test by 38 in VN."}, "notes": ["The spectrum is that of independent particles, without local fields or spin–orbit coupling. The free electrons' damping isn't calculated, but taken as 0.1 eV. The transitions between bands are smeared by 0.1 eV, and their lifetimes, which would smooth peaks and dips, are left out.", "A reflectance is a flat surface's at normal incidence, and the colour is that of its mirror reflection in daylight. They and ε are means over polarisations. The film is free-standing and has that mean ε, and the sunlight is AM1.5G. The sphere is far smaller than the wavelength, and a value for a range is a mean over photon energy. The dip is the lowest clear local minimum from 390 to 750 nm, and its place is only rough.", "The lowest plasmon is taken as the first energy at which ε₁ rises through zero with an ε₂ under 2, or under 5 if that zero is sharp. The strongest peak of energy loss can lie far higher. Over 8 eV ε₁ often grazes zero, so the plasmon can be many eV wide, and another zero could have counted. Its energy hasn't been tested against measurement."], "structure": {"cell": {"a": 6.494, "b": 7.984, "c": 4.006}, "sites": [["Ir", "2a", 0, 0, 0], ["Zn", "4e", 0.25, 0.25, 0], ["Zn", "4h", 0.3014, 0, 0.5], ["Zn", "4j", 0, 0.2131, 0.5]], "relaxed_in": "r²SCAN", "starting_structure": "a calculated one, made by putting other elements into a structure from the Materials Project or the Crystallography Open Database and relaxing it with the learned potential PET-OMat"}, "values": {"unscreened_plasma_energy_of_free_electrons_eV": 5.31, "least_unscreened_plasma_energy_over_polarisations_eV": 4.37, "polarisation_of_plasmon_and_onset": "along c", "lowest_plasmon_eV": 14.5, "interband_onset_eV": null, "reflectance_percent": {"450 nm": 46, "550 nm": 45, "633 nm": 47, "650 nm": 49}, "permittivity_at_633_nm": {"ε1": 0.68, "ε2": 12}, "dip_in_reflectance": {"wavelength_nm": 510, "reflectance_percent": 44}, "interband_ε2": {"0.5 eV": 39, "0.75 eV": 37, "1 eV": 30, "1.25 eV": 23, "1.5 eV": 17, "2 eV": 12, "3 eV": 16, "5 eV": 9.3}, "colour_CIELAB": {"L*": 73, "a*": 2, "b*": -1, "C*": 2}, "sunlight_absorbed_by_an_opaque_piece_percent": 42, "daylight_through_a_10_nm_film_percent": 32, "width_of_hyperbolic_range_eV": 0.0, "absorption_of_a_small_sphere_in_water_um2_per_um3": {"400 to 700 nm": 15, "700 to 1350 nm": 6.3}, "mean_interband_ε2_from_800_to_2500_nm": 29}, "ground_state": {"method": "r²SCAN", "program": "dft", "energy_above_hull_meV_per_atom": 23, "magnetic_order": "none"}, "notes_on_the_results": {"notes": ["The free electrons' plasma energy is 5.31 eV (4.4 along a, 5.4 along b and 6.1 along c). The plasmon is given for light polarised along c, where the crystal conducts best. That polarisation's ε₁ first rises through zero at 2.74 eV, but with an ε₂ of 11 that is too damped to count as a plasmon. The lowest zero that is sharp, or has little loss, is the plasmon at 14.50 eV.", "Up to 8 eV, the mean ε₂ of the transitions between bands has a local peak of 19 at 3.3 eV. For light polarised along c, the ε₂ of the transitions between bands is already over 1 at 0.3 eV, the lowest energy that is looked at, so no onset is given. A clear window, in which it stays under 1 just above the plasmon, is looked for only where the plasmon lies under 5 eV.", "At 633 nm, by axis, ε is 7.3 + 14i along a, −0.05 + 11i along b and −5.2 + 11i along c. Depending on the polarisation, it reflects 42% along a, 44% along b and 56% along c, a contrast of 14 points.", "The absorption of a small sphere of it in water has no strong, clear peak between 0.5 and 5 eV, but rises to 58 μm² per μm³ by 5 eV. The sphere's plasmon needs ε₁ near −3.5 and a small ε₂.", "From 1.35 eV to 2.73 eV, ε₁ is negative for one polarisation and positive for another, and that is the widest of several such stretches. But to count as hyperbolic it has to be larger in size than ε₂ in both, and no such range is 0.05 eV wide. Within that stretch it comes nearest at 1.93 eV, where ε is 6.8 + 14i along a, −0.69 + 12i along b and −5.9 + 12i along c."]}, "run_times": {"this_property": ["r²SCAN single point with independent-particle optics (7 atoms, 588 k-points, 294-point k-mesh for the optics, 84 bands, k·p interpolation between the k-points): 36 s on 4 vCPUs (Intel Xeon)."]}}